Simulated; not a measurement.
{"formula": "Cs2NaAlH6", "space_group": "R-3m", "property": "refractive index and optical absorption", "method": {"name": "r²SCAN by independent particles, moved to HSE06's gap, without excitons, local fields, phonons or spin–orbit coupling", "program": "dft", "known_error": "In our tests on 54 crystals with direct gaps over 1.2 eV, it missed the refractive index measured below the gap by 3% on average, while Abbe numbers were about a quarter too high, and absorption near the edge was often only half the measured."}, "notes": ["The onsets share the error of HSE06's gap. In our tests on 150 semiconductors to which it gave 1 to 4 eV, HSE06 missed the measured gap by 0.3 eV on average, and was up to about 1 eV too narrow in ionic ones.", "The remaining notes are on the crystal's structure and ground state.", "The gap in r²SCAN is typically 20 to 30% too narrow, by our tests."], "caution": "The crystal's structure or ground state is in some doubt; see the notes after the results.", "values": {"refractive_index_at_long_wavelengths": 1.81, "electronic_permittivity": 3.27, "refractive_index_at_589_nm": 1.86, "refractive_index_at_589_nm_by_polarisation": {"across c": 1.86, "along c": 1.85}, "birefringence_at_long_wavelengths": 0.011, "birefringence_at_589_nm": 0.012, "abbe_number": 24, "onset_of_direct_absorption_at_1_per_μm_eV": 4.57, "onset_above_band_gap_eV": 1.01, "onset_of_direct_absorption_at_10_per_μm_eV": 5.13, "direct_absorption_at_589_nm_per_μm": 0, "efficiency_of_an_ideal_solar_cell_0.5_μm_thick_by_direct_absorption_percent": 0.0}, "structure": {"cell": {"a": 6.147, "c": 29.805}, "sites": [["Cs", "6c", 0, 0, 0.1285], ["Cs", "6c", 0, 0, 0.2838], ["Na", "6c", 0, 0, 0.4042], ["Al", "3a", 0, 0, 0], ["Al", "3b", 0, 0, 0.5], ["H", "18h", 0.1342, 0.8658, 0.4649], ["H", "18h", 0.1383, 0.8617, 0.034]], "relaxed_in": "r²SCAN", "starting_structure": "a guess, made by putting other elements into another crystal's structure, and relaxing or resizing it with learned potentials"}, "ground_state": {"method": "r²SCAN", "program": "dft", "energy_above_hull_meV_per_atom": 0, "magnetic_order": "none"}, "notes_on_the_results": {"notes": ["Every transition is moved up by 0.45 eV, which makes the least direct gap 3.73 eV, as in HSE06. The band gap in HSE06 is 3.56 eV, and without phonons nothing is absorbed between the two.", "The transition across r²SCAN's least direct gap, at Γ, is forbidden or nearly so: its Kane energy 2|p|²/m is under 0.01 eV. The first transition at that point whose mean Kane energy is 1 eV or more lies 1.87 eV higher.", "Direct absorption that is under 1 per μm, but can still matter in a thick piece, begins at the least direct gap of 3.73 eV.", "Some polarisation reaches 1 per μm at 4.49 eV, and at 4.73 eV all of them do, a spread of 0.24 eV. By axis, it is first reached at 4.49 eV across c and 4.73 eV along c.", "Up to 11 eV, the mean ε₂, smoothed by 0.1 eV, has a peak of 5.5 at 6.9 eV.", "The remaining notes are on the crystal's structure and ground state.", "Learned potentials relaxed some other structures of this formula and put them higher, and DFT didn't calculate them, so one may still be lower."]}, "run_times": {"this_property": ["HSE06 single point with band energies (20 atoms, 25 k-points, bands at 3 k-points): 21 s on 16 vCPUs (Intel Xeon).", "r²SCAN single point with independent-particle optics (20 atoms, 64 k-points, 103 bands, k·p interpolation between the k-points): 36 s on 4 vCPUs (Intel Xeon).", "r²SCAN single point with independent-particle optics (20 atoms, 64 k-points, 1 k-point for the optics, 34 empty bands): 13 s on 4 vCPUs (Intel Xeon).", "Together these used 8.9 vCPU-minutes."]}}